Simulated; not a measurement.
{"formula": "BaHfS3", "space_group": "R-3", "property": "band gap", "method": {"name": "HSE06, without phonons or spin–orbit coupling, but for the values that name the coupling", "program": "dft", "known_error": "In our tests on 150 semiconductors to which it gave 1 to 4 eV, HSE06 missed the measured gap by 0.3 eV on average, and was up to about 1 eV too narrow in ionic ones."}, "notes": ["HSE06's band edges were sought on its k-mesh, at points where the ground state's bands lie at or near their edges, and where its own levels pointed to a narrower gap. So a place that symmetry doesn't fix is usually taken from those bands, and is only rough.", "The change that spin–orbit coupling makes to the gap is from HSE06 made self-consistent with it.", "Coordinates of k are in the reciprocal axes of the conventional cell."], "caution": "The crystal's structure or ground state is in some doubt; see the notes after the results.", "structure": {"cell": {"a": 6.825, "c": 19.613}, "sites": [["Ba", "6c", 0, 0, 0.1261], ["Hf", "6c", 0, 0, 0.3369], ["S", "18f", 0.0057, 0.4322, 0.9215]], "relaxed_in": "r²SCAN+rVV10", "starting_structure": "a calculated one from the Alexandria database"}, "values": {"band_gap_eV": 3.48, "gap_type": "indirect", "valence_top_at": "Γ", "conduction_bottom_at": "near k = (0.19, 0.04, 0.05)", "least_direct_gap_eV": 3.53, "least_direct_gap_at": "near k = (0.16, 0.06, 0)", "band_gap_with_spin_orbit_eV": 3.45, "least_direct_gap_with_spin_orbit_eV": 3.51}, "ground_state": {"method": "r²SCAN+rVV10", "program": "dft", "energy_above_hull_meV_per_atom": 88, "band_gap_eV": 2.87, "band_gap_with_spin_orbit_eV": 2.84, "magnetic_order": "none"}, "notes_on_the_results": {"notes": ["At their nearest, the two edges' k-points lie 0.23 Å⁻¹ apart.", "The remaining notes are on the crystal's structure and ground state.", "The crystal lies 88 meV per atom above another structure of this formula, one from the Materials Project in space group Pnma."]}, "run_times": {"this_property": ["HSE06 single point with band energies, 2 runs (10 atoms): 16 s (16 k-points, bands at 2 k-points) and 36 s (50 k-points, bands at 6 k-points) on 16 vCPUs (Intel Xeon).", "HSE06+SOC single point with band energies (10 atoms, 16 k-points, bands at 2 k-points): 78 s on 16 vCPUs (AMD EPYC).", "Together these used 35 vCPU-minutes."]}}